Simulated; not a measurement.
{"formula": "Sr2Bi2O5", "space_group": "P2_1/m", "property": "doping limits", "method": {"name": "r²SCAN supercells of the charged native defects, at one k-point, corrected for their size, and set against HSE06's band edges", "program": "VASP 6.6.1, with our DFT code for the band edges and the permittivity, and pydefect 0.10.1 for the correction", "known_error": "Where two crystals' limits differed by 0.75 eV or more, the one with the lower value had reached the higher measured carrier density in 26 of 26 p-type pairs, mostly against three oxides, and 36 of 47 n-type ones, and in wide gaps the limits can be too hopeful by 0.7 eV or more."}, "notes": ["The limits are from vacancies of Sr, Bi and O; interstitial Sr, Bi and O; the antisites O on Sr, O on Bi, Sr on O, Bi on O, Bi on Sr and Sr on Bi. Net charges are in brackets, with any spin. With its electrons paired, each is taken at its usual charges, or, if it has none, at growing charges of both signs, up to one that is too great for it, and beyond 4 only as far as its ions' full charges lead. Unpaired electrons are tried where one of those states has a level for them. A listed state needn't be the defect's stable one anywhere in the gap, and at a high charge may include carriers that the host traps beside it. The supercell has 54 atoms, and its images lie 9.7 Å apart. There, at one mean-value k-point, away from Γ, VASP relaxed 133 defect structures with PBEsol, and then, with r²SCAN, each defect's best at each charge that it held. A relaxation stops, often at its first step in the second functional, once it is predicted to gain under 4 meV more in the first or 8 meV in the second, and that gain is counted. One that runs out of steps may have up to 50 meV left. The size correction (after Kumagai and Oba) uses a static permittivity of 8.6 to 10.5 by axis.", "A limit is the Fermi level at which the first of these native defects costs nothing, and says nothing of whether a dopant dissolves or is shallow."], "caution": "Some of these results are doubtful; see the notes after them.", "structure": {"cell": {"a": 7.433, "b": 6.186, "c": 7.666, "beta": 104.49}, "sites": [["Sr", "2e", 0.1058, 0.25, 0.1495], ["Sr", "2e", 0.1325, 0.25, 0.6579], ["Bi", "2e", 0.617, 0.25, 0.0364], ["Bi", "2e", 0.6333, 0.25, 0.5256], ["O", "2e", 0.5162, 0.25, 0.7518], ["O", "4f", 0.1719, 0.5106, 0.4091], ["O", "4f", 0.1865, 0.5106, 0.9276]], "relaxed_in": "r²SCAN", "starting_structure": "a calculated one from the Materials Project"}, "values": {"host_band_gap_eV": 3.21, "p_type_limit_above_valence_band_eV": null, "n_type_limit_below_conduction_band_eV": 0.07, "growth_for_these_limits": "the best for each doping"}, "ground_state": {"method": "r²SCAN", "program": "our DFT code", "energy_above_hull_meV_per_atom": 0, "magnetic_order": "none"}, "notes_on_the_results": {"notes": ["Aligned by the mean electrostatic potential, HSE06's valence-band top lies 0.42 eV below r²SCAN's, and its conduction-band bottom 0.13 eV above r²SCAN's, whose gap is 2.66 eV with the supercell's settings. These values leave out spin–orbit coupling, which narrows the ground state's gap by 0.06 eV. The chemical potentials are bounded by the crystal's competing phases, calculated in our DFT code with r²SCAN at 0 K, and by O₂ at 1000 K and 1 bar, with free energies from CODATA and the NIST-JANAF tables. Any lower form of its own formula is ignored.", "p-type limit: not settled, since the whole cell rearranged around one form of Sr on O (4+), which might pin first. The structures that did settle put it at 0.43 eV or more, counted from the valence-band top into the gap. With the Fermi level at that value, the O vacancy (2+) costs nothing. This is with chemical potentials, counted from the elements at 0 K, of −4.85 eV for Sr, −1.98 eV for Bi and −1.10 eV for O, in equilibrium with O₂ gas at 1000 K and 1 bar and solid SrO from the Materials Project.", "In that growth, with the Fermi level at the valence-band top, the formation energies, in the order in which the donors would pin it, are −0.85 eV for the O vacancy (2+), −0.42 eV for Bi on Sr (+), −0.41 eV for Bi on Sr (2+, spin 1/2), −0.17 eV for Bi on Sr (3+), 0.16 eV for interstitial Bi (3+), 0.26 eV for Sr on O (4+), 0.16 eV for interstitial Sr (2+), 0.41 eV for interstitial Bi (4+, spin 1/2), 0.65 eV for interstitial Bi (5+), 1.56 eV for Bi on O (5+), 1.29 eV for Bi on O (4+, spin 1/2), 1.97 eV for Bi on O (3+), 1.98 eV for Sr on O (3+, spin 1/2), 2.86 eV for Sr on O (2+), 3.98 eV for Bi on O (2+, spin 1/2), 6.60 eV for O on Sr (2+), 3.60 eV for O on Bi (+), 5.05 eV for Bi on O (+) and 5.49 eV for O on Sr (+, spin 1/2). Where a defect costs more at a greater charge, by these energies it never takes that charge with the Fermi level in the gap. For a lower form of O on Sr (2+), O on Sr (4+) and a lower form of Bi on O (5+) there is only a rough estimate from PBEsol, by which each would pin the Fermi level later. Around the O vacancy (2+), one O atom nearby moves 1.1 Å towards the site, and then has 2 Bi at 2.14 to 2.18 Å and 2 Sr at 2.75 to 2.82 Å.", "n-type limit: 0.07 eV, counted from the conduction-band bottom into the gap. With the Fermi level there, interstitial O (2−) costs nothing. The mean of this limit and that from DD-RSH-CAM's edge is too near zero to tell whether n-type doping is hindered. This is in the growth that favours n-type doping most, with chemical potentials, counted from the elements at 0 K, of −3.53 eV for Sr, 0.00 eV for Bi and −2.42 eV for O, in equilibrium with elemental Bi and solid SrO from the Materials Project.", "In that growth, with the Fermi level at the conduction-band bottom, the formation energies, in the order in which the acceptors would pin it, are −0.15 eV for interstitial O (2−), 0.52 eV for Sr on Bi (−), 2.10 eV for O on Sr (4−), 2.23 eV for the Bi vacancy (3−), 1.61 eV for the Sr vacancy (2−), 0.93 eV for interstitial O (−, spin 1/2), 2.85 eV for Bi on O (3−), 4.86 eV for O on Bi (5−), 2.22 eV for Bi on O (2−, spin 1/2), 4.60 eV for O on Bi (4−, spin 1/2), 4.00 eV for O on Bi (3−), 5.67 eV for Sr on O (4−), 2.90 eV for the Bi vacancy (2−, spin 1/2), 1.94 eV for Bi on O (−), 4.47 eV for O on Sr (2−), 4.61 eV for O on Bi (2−, spin 1/2), 4.92 eV for Sr on O (2−), 3.55 eV for the Sr vacancy (−, spin 1/2), 4.71 eV for Sr on O (−, spin 1/2), 5.41 eV for O on Bi (−) and 6.21 eV for O on Sr (−, spin 1/2). Where a defect costs more at a greater charge, by these energies it never takes that charge with the Fermi level in the gap. For O on Sr (3−), a lower form of Sr on O (2−) and a lower form of Sr on O (4−) there is only a rough estimate from PBEsol, by which each would pin the Fermi level later. Interstitial O (2−) has 2 Bi at 2.23 Å and 1 Sr at 2.70 Å.", "HSE06 often falls short in a gap this wide. DD-RSH-CAM, a hybrid whose exact exchange follows the crystal's screening in r²SCAN, puts the band edges 4.1 eV apart, by our DFT code and without spin–orbit coupling. In oxides that is often 0.5 eV or more too wide. With its edges in place of HSE06's, the same defects would give an n-type limit of 0.34 eV. In our tests on four oxides and nitrides, published n-type limits lay within about 0.2 eV of DD-RSH-CAM's, and three p-type ones between the two hybrids'.", "O on Sr (3+), O on Bi (3+) and O on Bi (2+) are left out, since each doesn't hold that charge here, and takes electrons from the valence band or from distant atoms. Sr on O (3−) is left out, since it doesn't hold that charge here, and gives electrons to the conduction band or to distant atoms. Whether a defect holds a charge was tested only in PBEsol or r²SCAN, so a state that is left out might be held with the Fermi level between r²SCAN's band edge and HSE06's. The n-type limit lies beyond r²SCAN's own band edge, so such a state could pin the Fermi level sooner. A hole or an electron in a wide orbital that is made of a band's own states is taken to move with that band's edge from r²SCAN to HSE06. The formation energies above include that change, which is 0.83 eV for O on Sr (2+), 0.13 eV for Bi on O (2+, spin 1/2), 0.27 eV for Sr on O (2−), 0.13 eV for Sr on O (−, spin 1/2), 0.27 eV for Bi on O (3−) and 0.13 eV for Bi on O (2−, spin 1/2).", "The remaining notes are on the crystal's structure and ground state.", "Without spin–orbit coupling, a wide gap in r²SCAN of an oxide of Bi is typically within about 10% of the measured edge of absorption."]}, "run_times": {"this_property": ["Our DFT code, r²SCAN single point (18 atoms, 24 k-points): 19 s on 4 vCPUs (Intel Xeon Platinum 8259CL).", "Our DFT code, HSE06 single point with band energies (18 atoms, 24 k-points, bands at 3 k-points): 1.8 min on 16 vCPUs (AMD EPYC).", "Our DFT code, r²SCAN single point with band energies (18 atoms, 75 k-points, bands at 4 k-points): 19 s on 4 vCPUs (AMD EPYC).", "Our DFT code, r²SCAN DFPT Γ-point phonons, permittivity and Born charges with their ground state (18 atoms, 48 k-points, further k-points of its own for the field's response): 92 s on 16 vCPUs (AMD EPYC).", "pydefect, finite-size charge corrections, 173 runs: 1 to 4 s each on 4 vCPUs, summing to 6.5 min.", "Our DFT code, r²SCAN DFPT permittivity and Born charges with their ground state (18 atoms, 48 k-points, further k-points of its own for the field's response): 42 s on 16 vCPUs (AMD EPYC).", "Our DFT code, RPA@r²SCAN dielectric matrix at one q-point with its ground state (18 atoms, 2 k-points, 1,424 empty bands, 150 eV screening cutoff): 42 s on 16 vCPUs (AMD EPYC).", "Our DFT code, DD-RSH-CAM single point (18 atoms, 24 k-points): 1.8 min on 16 vCPUs (AMD EPYC).", "Our DFT code, DD-RSH-CAM's screened stand-in single point with band energies (18 atoms, 24 k-points, bands at 3 k-points): 2.1 min on 16 vCPUs (AMD EPYC).", "Its runs, timed or not, include those on the perfect crystal, and any on an element, but not those behind its hull of competing phases."]}}